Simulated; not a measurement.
{"title": "HCl splitting its H–Cl bond, from starts over Y and O, on bare bixbyite Y₂O₃(111)", "sort": "an etchant's dissociation", "process": "chemical etching, by neutral molecules or atoms in a vacuum, with no ions, light or solvent", "equation": "the surface + HCl(g) → Cl (on 3 Y) + H (on 1 O)", "notation": "A star marks an atom that is bound to the rest of the solid, a dot a dangling bond, and (g) one molecule or atom in the gas.", "surface": "bare bixbyite Y₂O₃(111).", "molecules": ["HCl, hydrogen chloride"], "series": [{"series": "A molecule parts over two of the surface's atoms (the proton's relay: none; the surface: bare bixbyite Y₂O₃(111); the atoms to which its halves are drawn: Y and O)", "what_changes": "the etchant", "here": "HCl"}, {"series": "A molecule parts over two of the surface's atoms (the etchant: HCl; the proton's relay: none; the atoms to which its halves are drawn: a cation and O)", "what_changes": "the surface and its site", "here": "bare bixbyite Y₂O₃(111); Y and O"}, {"series": "A molecule parts over two of the surface's atoms (the etchant: HCl; the proton's relay: none; the surface: bare bixbyite Y₂O₃(111); the atoms to which its halves are drawn: Y and O; the earlier steps' gas: HCl)", "what_changes": "the number of earlier steps on that atom", "here": "0"}], "method": {"slab": "The slab was cut from the bulk crystal, with 3 trilayers, of which the lowest is held. Its back is bare and relaxed. For this record DFT relaxed all but the 40 held atoms of the slab's 120 (Y₄₈O₇₂), in a periodic cell of 14.97 by 14.97 Å at 120° (1.94 nm²) that is 25 Å high. The cell's sides and the held atoms' places were set beforehand, with our DFT code, another plane-wave PAW code.", "dft": "Plane-wave PAW DFT in VASP 6.6.1, with a cutoff of 500 eV, the Γ point alone, Gaussian smearing of 0.01 eV and a dipole correction. Each gas is one molecule in a box, at the same cutoff. The PAW datasets are VASP's Cl_h, H_GW, O_GW_new and Y_sv, whose projectors are applied in real space on slabs. Structures were converged on r²SCAN+rVV10's own forces, to 0.03 eV/Å unless a doubt says otherwise, by our optimiser, in which a learned potential only chooses the next point. Each energy is then a single point from a fresh start, with its total moment held at a whole number. Where a closed shell on a slab had orbitals that polarise easily, or a narrow gap, a start with opposed moments was tried too, and a triplet if that won, if the gap was narrow or, in r²SCAN+rVV10, if one atom had filled and empty levels close together. A molecule with a small gap was tried at other total moments. Other methods began from r²SCAN+rVV10's moments, and on a slab kept an open shell's total. The lowest state is given, and that search can miss a lower one. The values in HSE06-D3(BJ), rev-vdW-DF2 and RPBE are such single points on r²SCAN+rVV10's structures, and not those methods' own minima or saddles. RPBE has no dispersion term, so can put a state that dispersion binds, as it does a large adsorbed molecule, far too high. Short launches in RPBE start each run, seed its spins, and print the charges of r²SCAN+rVV10's orbitals, which they then hold still. Their energies and forces, of which VASP can warn, aren't used. HSE06's exact exchange is on VASP's coarser grid (PRECFOCK = Fast), which by an estimate puts about 1% of such cases off by 0.02 to 0.05 eV, or over 10% of a small value.", "search": "Paths were searched with the potential PET-MAD (PET-MAD-S 1.6, learned from r²SCAN without spin), with D3(BJ) added. From 10 choices of reacting atoms it relaxed 80 poses with the bonds half made, tried to climb from 15 of them to saddles, and drove the bonds from 10 other starts, and found 10 paths, repeats included. The choices were of these sorts: over two bonded atoms; over two atoms that aren't bonded. One of the lowest paths was then tried in DFT. A lower path, or another reaction altogether, may exist. Any barrier between the gas and the path's start wasn't searched for in DFT. Beside those counts, a second search from 34 new starts, with another learned potential, offered DFT no further path.", "zero_point_terms": "They are harmonic, from the vibrations of 10 atoms at and around the reacting bonds, with all the others held. DFT's are from central differences of 0.03 Å, which soften the turning of an X–H, so that a free H₂'s or HF's reads up to about 200i cm⁻¹. "}, "known_errors": ["This sort of step hasn't been checked against measurements. Where 17 saddles from the same search were set against experiments, mostly for small molecules on silicon and metals, r²SCAN+rVV10's energy from the gas was off by 0.38 eV on average (70% of their mean size), and too low in 16. These checks, and any counts of repeated searches, are from calculations in our DFT code, another code. The quickest 26 of 28 steps that were searched afresh in both codes had the same sort of outcome, though in one a search found only a part of the path. Their r²SCAN+rVV10 barriers and other energies differed by a mean 0.018 eV (under 2%), and by at most 0.05 eV but for two reaction energies (0.13 and 0.28 eV), whose searches probably found different products. The other 2 weren't compared.", "In a random 44 steps with a whole barrier, a harder search from another seed moved that by a mean 0.04 eV (3%), and lowered no highest saddle by over 0.05 eV, but in two it found only a barrier 0.3 or 0.5 eV (5 or 48%) higher. Of eight with a partial or stray path, it lowered one by 1.05 eV (75% of those barriers' mean). Of 11 with no barrier, it gave a saddle in one. ", "Energies are electronic ones, extrapolated to no smearing, with no zero-point, thermal or entropy terms and no spin–orbit coupling. They hold for this slab and coverage, and the slab's size wasn't varied for this case."], "reacting_bonds": {"mechanism_searched": "The molecule's Cl is drawn towards Y, but may end elsewhere. Its H is drawn towards O, but may end elsewhere.", "site_and_mechanism": "over two bonded atoms", "bonds_to_break": ["Cl121–H122"], "pairs_that_the_search_drew_together": ["Y103–Cl121", "O118–H122"]}, "outcome": "No barrier was found along this path. DFT followed it downhill to the reacted state. It starts 0.35 eV below the reactants apart, with the gas's nearest atom 2.4 Å from one of the surface's.", "values": [{"quantity": "barrier from the path's start to its end", "definition": "No saddle was found, in r²SCAN+rVV10. The other methods didn't test that.", "eV": {"r²SCAN+rVV10": 0.0}}, {"quantity": "reaction energy", "definition": "The energy of the path's end less that of the reactants apart. It's negative where the step releases energy. The product is the minimum in which this path ends, and may not be the lowest.", "eV": {"r²SCAN+rVV10": -3.51, "HSE06-D3(BJ)": -3.54, "rev-vdW-DF2": -3.22, "RPBE": -2.68}, "agreement": "The slab's 3 methods with dispersion agree on the sign, and span 0.32 eV, or 9% of r²SCAN+rVV10's value. RPBE, without dispersion, has the same sign as r²SCAN+rVV10.", "zero_point_term_to_add_eV": {"r²SCAN+rVV10": 0.13}}], "notes": ["A separate search over sites and conformers found no product of this equation alone that lies more than 0.05 eV below this path's."], "states": {"about": "All of these are r²SCAN+rVV10's, unless a key names another method. An atom's number is its place in the cell, and a bonded neighbour is any atom within about 1.3 times the sum of the covalent radii, which at a saddle can be a mere contact. Energies count from the surface before the step, with any arriving gas far away. Stiff vibrations are the harmonic ones above 1300 cm⁻¹, of the atoms around the reacting bonds alone. A slab's gap and edges are those of the whole thin slab at its k-points, surface states and underside included, so they aren't the material's own. Where a molecule has no bound empty level, its LUMO is a state of its box. The dipole is the whole cell's, and is positive where its positive end is on top. Bader's charges are from VASP's smooth valence density, in basins that critic2 found, and in tests lay up to 0.23 e from those of our DFT code (about 6% of Si's, and 10% of H's). ", "in_order": [{"state": "the surface before the step", "is": "a minimum", "bonded_neighbours_Å": {"Y103": "O83 2.17, O118 2.18, O115 2.23, O85 2.26, O88 2.30", "O118": "Y103 2.18, Y95 2.20, Y100 2.21"}, "bader_charges_e": {"Y103": 2.17, "O118": -1.43}, "gap_eV": {"r²SCAN+rVV10": 3.49, "HSE06-D3(BJ)": 4.36}, "band_edges_from_the_vacuum_eV": {"r²SCAN+rVV10": {"highest_filled": -5.72, "lowest_empty": -2.22}, "HSE06-D3(BJ)": {"highest_filled": -6.38, "lowest_empty": -2.01}}, "dipole_e_Å": -0.02}, {"state": "the arriving gas", "is": "a molecule of HCl", "lengths_Å": {"Cl121–H122": 1.28}, "stiff_vibrations_per_cm": [2979], "bonded_neighbours_Å": {"Cl121": "H122 1.28", "H122": "Cl121 1.28"}, "bader_charges_e": {"Cl121": -0.3, "H122": 0.3}, "homo_lumo_gap_eV": {"r²SCAN+rVV10": 7.79, "HSE06-D3(BJ)": 8.3}}, {"state": "the path's start", "is": "no minimum, but the point from which DFT's free relaxation began, as the potential's search placed it", "energy_eV": -0.35, "lengths_Å": {"Cl121–H122": 1.29, "Y103–Cl121": 4.42, "O118–H122": 2.4}}, {"state": "the path's end", "is": "a minimum", "energy_eV": -3.51, "lengths_Å": {"Cl121–H122": 3.73, "Y103–Cl121": 2.86, "O118–H122": 0.96}, "stiff_vibrations_per_cm": [3807], "bonded_neighbours_Å": {"Y103": "O88 2.19, O115 2.21, O83 2.24, O85 2.25, O118 2.42, Cl121 2.86", "O118": "H122 0.96, Y100 2.39, Y95 2.40, Y103 2.42", "Cl121": "Y103 2.86, Y99 2.94, Y97 3.01", "H122": "O118 0.96"}, "bader_charges_e": {"Y103": 2.21, "O118": -1.44, "Cl121": -0.82, "H122": 0.65, "sum over the atoms from the gas": -0.16}, "gap_eV": {"r²SCAN+rVV10": 3.52, "HSE06-D3(BJ)": 4.38}, "dipole_e_Å": -0.08, "other_bonds_since_the_reactants": "Y97–Cl121 and Y99–Cl121 formed"}]}, "structures": {"about": "Positions in Å of the reacting groups and the atoms that hold them, with the vacuum along +z. The minima and saddles are r²SCAN+rVV10's. The slab is periodic in its plane, so two bonded atoms may be printed a cell apart.", "the path's start": "O83 13.21 0.93 11.98; O85 11.11 -1.81 12.25; O88 9.47 0.75 12.41; Y95 13.08 -2.95 13.03; Y97 9.67 -3.42 12.79; Y99 7.38 0.08 13.01; Y100 14.96 0.01 13.31; Y103 11.55 0.20 13.19; O115 11.37 2.35 13.73; O118 13.15 -1.00 14.13; Cl121 12.23 -0.11 17.54; H122 12.83 -0.53 16.47", "the path's end": "O83 13.17 0.87 12.03; O85 11.22 -1.81 12.23; O88 9.51 0.81 12.32; Y95 13.09 -3.03 12.90; Y97 9.68 -3.33 12.88; Y99 7.49 0.00 13.10; Y100 15.03 0.06 13.19; Y103 11.39 0.20 13.23; O115 11.35 2.35 13.75; O118 13.19 -1.05 14.25; Cl121 9.51 -1.12 14.93; H122 13.22 -1.21 15.20"}, "run_times": ["search for the step's paths with the learned potential PET-MAD and D3(BJ) (122 atoms): 1,732 s on 16 vCPUs (AMD EPYC).", "starts for a second search with the learned potential PET-MAD and D3(BJ) (122 atoms): 398 s on 8 vCPUs (AMD EPYC).", "searches for saddles and their ends with a learned potential, and not DFT (122 atoms): 19 s on one shared H100.", "r²SCAN+rVV10 relaxation in VASP, with the learned potential PET-MAD choosing the steps, 4 runs (120 to 122 atoms): 614 to 1,459 s each on 32 vCPUs (AMD EPYC).", "r²SCAN+rVV10 single point in VASP, after a rough start in RPBE, 6 runs (120 to 122 atoms): 473 to 675 s each on 32 vCPUs (AMD EPYC, Intel Xeon).", "r²SCAN+rVV10 relaxation of a molecule in VASP, with the learned potential PET-MAD choosing the steps (2 atoms): 57 s on 8 vCPUs (AMD EPYC).", "r²SCAN+rVV10 single point of a molecule in VASP, after a rough start in RPBE (2 atoms): 91 s on 8 vCPUs (AMD EPYC).", "r²SCAN+rVV10 search for saddles and their ends in VASP, with the learned potential PET-MAD choosing the steps (122 atoms): 4,058 s on 32 vCPUs (Intel Xeon).", "search for the lowest product with the learned potential PET-MAD and D3(BJ) (122 atoms): 450 s on 16 vCPUs (AMD EPYC).", "rev-vdW-DF2 single point of a molecule in VASP, after a rough start in RPBE (2 atoms): 48 s on 8 vCPUs (AMD EPYC).", "RPBE single point of a molecule in VASP, after a rough start in RPBE (2 atoms): 26 s on 8 vCPUs (AMD EPYC).", "HSE06-D3(BJ) single point of a molecule in VASP, after a rough start in RPBE (2 atoms): 37 s on 8 vCPUs (AMD EPYC).", "rev-vdW-DF2 single point in VASP, after a rough start in RPBE, 2 runs (120 to 122 atoms): 431 to 494 s each on 16 vCPUs (AMD EPYC, Intel Xeon).", "RPBE single point in VASP, after a rough start in RPBE, 2 runs (120 to 122 atoms): 422 to 556 s each on 16 vCPUs (AMD EPYC, Intel Xeon).", "HSE06-D3(BJ) single point in VASP, after a rough start in RPBE, 2 runs (120 to 122 atoms): 1,695 to 2,663 s each on 32 vCPUs (AMD EPYC, Intel Xeon).", "r²SCAN+rVV10 force constants by finite differences in VASP, 2 runs (120 to 122 atoms): 11,560 to 12,510 s each on 32 vCPUs (AMD EPYC).", "r²SCAN+rVV10 force constants by finite differences in VASP (2 atoms): 359 s on 8 vCPUs (AMD EPYC)."]}